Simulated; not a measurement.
{"formula": "Pd5Si", "space_group": "C2/m", "property": "relaxed structure and formation energy", "method": {"name": "r²SCAN", "program": "dft", "known_error": "On alloys and other crystals with few anions or none in our tests, it missed measured formation enthalpies by 0.05 eV per atom and volumes by 1.5% on average. Its competing phases and elements may have used one too. Put on one zero, their energies agreed within 0.13 meV per atom in nine of ten, but about one magnetic run in fifty ended in another state."}, "notes": ["A learned potential took the relaxation's first steps, and DFT finished it. No distortion of lower symmetry was looked for, except any that an order of spins or orbitals brings, so the crystal may be unstable against one.", "The hull is built from a list of measured and predicted phases of these elements, in the same method. Most of those were relaxed by a learned potential and then loosely by DFT, which in a few left the potential's cell as it was.", "In our tests the cohesive energies of 22 transition metals missed by 0.4 eV per atom on average, and a compound carries its elements' errors in proportion.", "The states at the Fermi level are averaged over about 0.1 eV.", "A label such as Pd1 counts that element's sites, in the structure's order.", "The formation energy is relative to fcc Pd (ferromagnetic in r²SCAN, unlike the real metal; the moments lower it by about 10 meV per atom) and diamond Si.", "Our list of phases has no other structure of this formula, so none was compared."], "structure": {"cell": {"a": 5.467, "b": 7.74, "c": 8.379, "beta": 99.91}, "sites": [["Pd", "4g", 0, 0.1799, 0], ["Pd", "4i", 0.2534, 0, 0.5017], ["Pd", "4i", 0.3588, 0, 0.8509], ["Pd", "8j", 0.0463, 0.2431, 0.6774], ["Si", "4i", 0.2214, 0, 0.2115]], "relaxed_in": "r²SCAN", "before_relaxation": {"source": "a calculated one, made by putting other elements into a structure from the Materials Project or the Crystallography Open Database and relaxing it with the learned potential PET-OMat", "space_group": "C2/m", "cell": {"a": 5.525, "b": 7.778, "c": 8.433, "beta": 99.62}, "sites": [["Pd", "4g", 0, 0.18, 0], ["Pd", "4i", 0.2548, 0, 0.5024], ["Pd", "4i", 0.357, 0, 0.8526], ["Pd", "8j", 0.043, 0.2419, 0.6783], ["Si", "4i", 0.2247, 0, 0.211]]}}, "values": {"formation_energy_eV_per_atom": -0.405, "energy_above_hull_meV_per_atom": 9, "cohesive_energy_eV_per_atom": 4.6, "band_gap_eV": 0.0, "states_at_fermi_level_per_eV_per_atom": 0.47, "unenhanced_sommerfeld_coefficient_mJ_per_K2_per_mol_of_atoms": 1.12, "density_g_per_cm3": 10.65, "volume_Å3_per_atom": 14.55, "magnetic_order": "none", "dimensions_of_bonding": 3, "is_polar": false, "nearest_neighbours_Å": {"Pd–Si": 2.41}, "neighbours": {"Pd1": "2 Si at 2.41 Å (109° apart) and 9 Pd at 2.78 to 2.94 Å", "Pd2": "1 Si at 2.41 Å and 11 Pd at 2.70 to 2.88 Å [cuboctahedron]", "Pd3": "1 Si at 2.44 Å and 10 Pd at 2.70 to 2.88 Å", "Pd4": "2 Si at 2.45 and 2.65 Å and 10 Pd at 2.74 to 2.93 Å [distorted cuboctahedron]", "Si": "8 Pd at 2.41 to 2.65 Å"}, "shortest_distances_of_other_pairs_Å": {"Si–Si": 3.93}, "lowest_mixture_of_other_formulas": [{"formula": "Pd9Si2", "space_group": "Pnma", "share_of_atoms": 0.917, "formation_energy_eV_per_atom": -0.451, "structure_is_from": "the Materials Project"}, {"formula": "Pd", "share_of_atoms": 0.083}], "energy_above_that_mixture_meV_per_atom": 9}, "measured": ["Measured on Pd5Si (monoclinic, P21): density 10.76 g/cm³ (calculated from X-ray cell)."], "notes_on_the_results": {"notes": ["The relaxed crystal is itself among the listed phases, one built by analogy with a form of Pd₅Ge.", "No lower state came from starting with parallel spins."]}, "run_times": {"relaxation_and_ground_state": ["The learned potential PET-MAD, first guess at the structure, which DFT may not use (12 atoms): 13 s on 4 vCPUs (AMD EPYC).", "r²SCAN single point, 2 runs (12 atoms): 14 s (216 k-points, light settings) and 15 s (63 k-points, spin-polarised) on 4 vCPUs (AMD EPYC).", "r²SCAN single point, 3 runs (12 atoms): from 10 s (216 k-points, spin-polarised, light settings) to 12 s (540 k-points) on 16 vCPUs (AMD EPYC), summing to 34 s.", "r²SCAN relaxation, 2 runs (12 atoms): 15 s (240 k-points, 6 steps) and 28 s (540 k-points, 5 steps) on 16 vCPUs (AMD EPYC).", "r²SCAN single point with band energies (12 atoms, 252 k-points, bands at 324 k-points): 24 s on 16 vCPUs (AMD EPYC).", "Together these used 30 vCPU-minutes."]}}